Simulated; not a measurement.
{"formula": "LiB13C2", "space_group": "Imma", "property": "point defect", "of": {"defect": "interstitial H"}, "method": {"name": "HSE06 supercell at one k-point, with the atoms held where r²SCAN left them after a search in PBEsol, and corrected for its size", "program": "VASP 6.6.1, with our DFT code for the band gap and the permittivities, and pydefect 0.10.1 for the correction", "known_error": "Hydrogen's levels were 0.09 eV from measured ones on average in eight semiconductors, though in wide gaps it came out deep where a shallow state is also seen."}, "notes": ["Charges from +1 to −1 were calculated, in a supercell of 128 atoms whose images lie 9.8 Å apart. There, at one mean-value k-point, away from Γ, VASP relaxed twelve defect structures with PBEsol, and then, with r²SCAN, the best at each charge that the defect held. A relaxation stops, often at its first step in the second functional, once it is predicted to gain under 4 meV more in the first or 8 meV in the second, and that gain is counted. One that runs out of steps may have up to 50 meV left. The size correction (after Kumagai and Oba) uses a static permittivity of 9.3 to 19.3 by axis.", "Only its likeliest places were calculated, so a lower one may have been missed. Only the nearest neighbours are listed, so longer bonds may be left out.", "The remaining notes are on the crystal's structure and ground state.", "The gap in r²SCAN is typically 20 to 30% too narrow, by our tests."], "caution": "Some of these results are doubtful; see the notes after them.", "structure": {"cell": {"a": 5.664, "b": 10.81, "c": 8.028}, "sites": [["Li", "4e", 0, 0.25, 0.1962], ["B", "4e", 0, 0.25, 0.8641], ["B", "8h", 0, 0.0738, 0.6772], ["B", "8h", 0, 0.1667, 0.4878], ["B", "16j", 0.1604, 0.0689, 0.3408], ["B", "16j", 0.2469, 0.0717, 0.9485], ["C", "8h", 0, 0.1193, 0.8704]], "relaxed_in": "r²SCAN", "starting_structure": "a calculated one from the Materials Project"}, "values": {"host_band_gap_eV": 3.39, "stable_charges": [1, -1], "transition_levels": [{"charges": "+1/-1", "above_valence_band_eV": 1.27, "below_conduction_band_eV": 2.13}]}, "ground_state": {"method": "r²SCAN", "program": "our DFT code", "energy_above_hull_meV_per_atom": 0, "magnetic_order": "none"}, "notes_on_the_results": {"notes": ["VASP then ran HSE06 on two of the defect's structures and on the perfect cell, with the atoms held. Those are the states that were stable in r²SCAN or might become so, and the hybrid hasn't tested any other charge. The valence-band top is the perfect cell's highest level, moved by r²SCAN's step from its k-point to the true top, and the gap of 3.4 eV is HSE06's by our DFT code.", "As the Fermi level rises through the gap, the defect's charge goes from +1 to −1. (+1/−1) lies 1.27 eV above the valence-band top and 2.13 eV below the conduction-band bottom. It takes more than one electron at once (negative U), and there the charge 0 lies 1.11 eV higher by a hydrogen-like estimate.", "Counting from the valence-band top, the study from r²SCAN's energies, in the same gap, has (+1/−1) at 1.33 eV.", "At a charge of +1, it has 2 B at 1.30 Å. At a charge of −1, it has 2 B at 1.32 Å.", "HSE06 often makes so wide a gap too narrow, by a few tenths of an eV or, in the widest, by over 2 eV, so levels may lie further from one edge or both than is given, and one just inside the true gap may be missed."]}, "run_times": {"this_property": ["Our DFT code, r²SCAN single point (32 atoms, 45 k-points): 7 s on 4 vCPUs (Intel Xeon).", "Our DFT code, HSE06 single point with band energies (32 atoms, 45 k-points, bands at 4 k-points): 1.7 min on 16 vCPUs (AMD EPYC).", "Our DFT code, r²SCAN single point with band energies (32 atoms, 75 k-points, bands at 4 k-points): 9 s on 4 vCPUs (Intel Xeon).", "Our DFT code, r²SCAN DFPT Γ-point phonons, permittivity and Born charges with their ground state (32 atoms, 45 k-points, further k-points of its own for the field's response): 51 s on 16 vCPUs (AMD EPYC).", "Our DFT code, r²SCAN DFPT Γ-point phonons with their ground state (32 atoms, 160 k-points): 94 s on 16 vCPUs (AMD EPYC).", "pydefect, finite-size charge corrections, 14 runs: 2 to 4 s each on 4 vCPUs, summing to 40 s.", "Its runs, timed or not, include those on the perfect crystal, and the semilocal search for the defect's structures."]}}